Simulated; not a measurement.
{"formula": "Nb5Si3B", "space_group": "P6_3/mcm", "property": "surface energy and work function", "of": {"face": "(1 0 -1 1)", "termination": "half a plane of Nb2B, with NbSi at 0.66 Å beneath it as cut"}, "method": {"name": "r²SCAN on a slab", "program": "dft", "known_error": "In our r²SCAN tests, work functions were 0.2 eV too low on average and up to 0.7 (37 faces of 16 crystals), and five elements' mean surface energies within 21% of measurement; compounds' are untested."}, "notes": ["The surface stress is rough: in our test on one face of a metal, it went from 0.8 to 1.9 N/m with the mesh and the thickness.", "The cut leaves half of one plane on each side, and a face that ends in a whole plane can have very different values.", "The cut breaks 27.9 Nb–Nb (2.63 to 3.27 Å), 26.3 Nb–Si (2.67 to 2.89 Å) and 4.6 Nb–B (2.30 Å) bonds per nm², for the two new faces together.", "The slab is bare and stoichiometric. A learned potential (PET-OMat) chose its cut and starting positions, from which r²SCAN relaxed it. A reconstruction may have been missed, and no other thickness was tried."], "values": {"surface_energy_J_per_m2": 2.61, "work_function_eV": 3.97, "tensile_surface_stress_averaged_over_directions_N_per_m": 1.9, "outer_atoms_move_out_from_slab_middle_A": {"Nb": -0.29, "B": 0.04}}, "structure": {"cell": {"a": 7.639, "c": 5.262}, "sites": [["Nb", "4d", "1/3", "2/3", 0], ["Nb", "6g", 0.2473, 0, 0.25], ["Si", "6g", 0.5978, 0, 0.25], ["B", "2b", 0, 0, 0]], "relaxed_in": "r²SCAN", "starting_structure": "a calculated one from the Materials Project", "slab": {"atoms": 108, "thickness_A": 12.4, "surface_cell": {"a": 9.28, "b": 14.24, "gamma": 77.9}}}, "ground_state": {"method": "r²SCAN", "program": "dft", "energy_above_hull_meV_per_atom": 0, "magnetic_order": "none"}, "notes_on_the_results": {"notes": ["Another cut of this face gives 2.61 J/m², as the mean of its two sides."]}, "run_times": {"this_property": ["The learned potential PET-OMat, first guess at the structure, which DFT may not use (18 atoms): 9 s on 4 vCPUs (Intel Xeon).", "The learned potential PET-OMat, screening and relaxations of candidate slabs, 3 runs (at most 112 atoms): from 66 s (1 face) to 4.2 min (11 faces) on 16 vCPUs, summing to 6.7 min.", "r²SCAN relaxation in a fixed cell (36 atoms, 35 k-points, cell with vacuum, 4 steps): 49 s on 4 vCPUs (AMD EPYC 9R45).", "r²SCAN relaxation in a fixed cell (72 atoms, 15 k-points, cell with vacuum, 7 steps): 74 s on 16 vCPUs (AMD EPYC).", "r²SCAN single point, 3 runs: from 83 s (36 atoms, 88 k-points, cell with vacuum) to 3.3 min (36 atoms, 520 k-points) on 4 vCPUs, summing to 6.8 min.", "r²SCAN single point (72 atoms, 40 k-points, cell with vacuum): 5 s on one H100 GPU.", "r²SCAN relaxation in a fixed cell, 3 runs (cell with vacuum): from 23 s (36 atoms, 25 k-points, 5 steps) to 3.1 min (108 atoms, 12 k-points, 10 steps) on 16 vCPUs (AMD EPYC), summing to 5.4 min.", "r²SCAN single point, 6 runs: from 12 s (18 atoms, 832 k-points) to 1.8 min (54 atoms, 48 k-points, cell with vacuum) on 16 vCPUs (AMD EPYC), summing to 6.2 min.", "Together these used 5.7 vCPU-hours and 5 s of an H100.", "These runs were for 5 cuts of its faces together."]}}